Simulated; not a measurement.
{"formula": "C12H16Cl2N2Si", "space_group": "P-1", "property": "orbital make-up of the electronic states", "method": {"name": "r²SCAN+rVV10, with Löwdin's projections of the states", "program": "our DFT code", "known_error": "In our tests on 61 crystals, our DFT code and VASP agreed within 0.05 eV on a centre and 1 point on a share nine times in ten, but another choice of orbitals often changes a share by 10 to 60% of itself, and typically moves a centre by 0.1 eV, or by 0.3 for an early metal's d and 0.7 for a metal's p."}, "notes": ["Our DFT code projects the states on free atoms' orbitals, made orthogonal by Löwdin's method, and our own script averages over energy, so counts and shares are approximate.", "A shell's centre is the mean energy of the middle 80% of its filled states, over all its element's atoms, and its marks are the means around their 10% and 90% points. Its count includes its share of the bonds, so a formally empty shell has one too.", "What a shell has below the lowest energy that is counted, as in the 2s bands of N, O and F, is left out, so its count can be short.", "Energies are from the valence-band top, and states are counted down to −12 eV. A shell may have gaps between its marks, so its centre is a mean and needn't be a level. Weight in a distant band can pull a mark far out, and the centre too.", "The shares of the highest filled and the lowest empty state are means over any states that are degenerate with them. Those within 0.3 eV can differ, since a flatter band nearby can outweigh that state.", "The rest of the states lies in shells that aren't named, such as most elements' outer s, or in no orbital, as between the atoms.", "The remaining notes are on the crystal's structure and ground state.", "In a crystal of molecules, the gap in r²SCAN+rVV10 was typically 35 to 45% narrower than by G₀W₀ in our tests."], "values": {"filled_shells": {"N 2p": {"electrons_per_atom": 3.4, "centre_eV": -4.8, "lower_mark_eV": -9.2, "upper_mark_eV": -1.4}, "H 1s": {"electrons_per_atom": 0.7, "centre_eV": -4.51, "lower_mark_eV": -8.9, "upper_mark_eV": -1.2}, "Si 3p": {"electrons_per_atom": 1.8, "centre_eV": -3.28, "lower_mark_eV": -6.1, "upper_mark_eV": -1.9}, "C 2p": {"electrons_per_atom": 2.9, "centre_eV": -4.43, "lower_mark_eV": -8.9, "upper_mark_eV": -1.0}, "Cl 3p": {"electrons_per_atom": 5.6, "centre_eV": -0.93, "lower_mark_eV": -3.0, "upper_mark_eV": -0.2}}, "shares_within_0.3_eV_of_the_valence_band_top_percent": {"Cl 3p": 55, "H 1s": 20, "C 2p": 19, "Si 3p": 2, "N 2p": 2, "the rest": 3}, "shares_within_0.3_eV_of_the_conduction_band_bottom_percent": {"C 2p": 68, "N 2p": 24, "Cl 3p": 1, "H 1s": 1, "the rest": 6}, "shares_of_the_highest_filled_state_percent": {"Cl 3p": 53, "C 2p": 23, "H 1s": 17, "Si 3p": 3, "N 2p": 2, "the rest": 3}, "shares_of_the_lowest_empty_state_percent": {"C 2p": 69, "N 2p": 23, "H 1s": 1, "Cl 3p": 1, "the rest": 6}}, "structure": {"cell": {"a": 5.911, "b": 7.277, "c": 8.363, "alpha": 67.12, "beta": 77.63, "gamma": 79.59}, "sites": [["N", "2i", 0.2506, 0.8695, 0.8712], ["H", "2i", 0.0529, 0.93, 0.6789], ["H", "2i", 0.1654, 1.002, 0.1094], ["H", "2i", 0.1741, 0.7016, 0.478], ["H", "2i", 0.2151, 0.3752, 0.0992], ["H", "2i", 0.27, 0.3935, 0.3801], ["H", "2i", 0.3274, 0.9125, 0.3577], ["H", "2i", 0.4655, 0.7977, 0.0568], ["H", "2i", 0.4787, 0.6717, 0.4041], ["Si", "1a", 0, 0, 0], ["C", "2i", 0.2192, 0.8599, 0.7209], ["C", "2i", 0.339, 0.7615, 0.4578], ["C", "2i", 0.3736, 0.3078, 0.1543], ["C", "2i", 0.386, 0.7668, 0.6243], ["C", "2i", 0.4058, 0.3181, 0.3102], ["C", "2i", 0.4503, 0.7872, 0.9338], ["Cl", "2i", 0.0905, 0.3102, 0.8008]], "relaxed_in": "r²SCAN+rVV10", "starting_structure": "a measured one from the Crystallography Open Database"}, "ground_state": {"method": "r²SCAN+rVV10", "program": "our DFT code", "energy_above_hull_meV_per_atom": 190, "magnetic_order": "none"}, "notes_on_the_results": {"notes": ["The remaining notes are on the crystal's structure and ground state.", "Its volume ends 6% smaller than in the measured structure from which it began. The calculation leaves out thermal and zero-point expansion."]}, "run_times": {"this_property": ["Our DFT code, r²SCAN+rVV10 single point with density of states (33 atoms, 80 k-points, 720-point k-mesh for the density of states): 50 s on 16 vCPUs (AMD EPYC)."]}}